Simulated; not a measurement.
{"series": "Se on As's site in different crystals, at a charge of +1, as a scatterer of heat", "what_changes": "the host, in order of its own conductivity", "about": "These values are gathered from the members' own records, and the series may have further members that aren't given here. A pair of members is compared in the methods that have both. The methods disagree on it if two put it in opposite orders, each by more than any stated margin, and it's otherwise too close to tell if one is within that margin. Signs are counted likewise. A percentage is null where the mean size is within the margin. Agreement between methods doesn't show that they're right.", "quantities": [{"quantity": "the thermal resistivity that 1e20 defects per cm³ add at 300 K, in m K/kW", "methods_and_checks": ["Each value is from VASP's force constants in that method, our T-matrix for one defect, and phono3py's Boltzmann equation, with our own sum over the three lowest branches. HSE06 and PBEsol take part of their force constants from r²SCAN, so the three aren't independent. Scattering by free carriers is left out, and for dopants that give them the measured added resistivity is typically four times r²SCAN's. For other impurities r²SCAN's is typically off by a factor of 1.6, either way. Both missed our pass mark of 1.5. Defects nearly always lower the conductivity, so the tally of signs says little here."], "members": [{"member": "InAs", "r²SCAN": 5.85, "HSE06": 5.25, "PBEsol": 6.46}, {"member": "GaAs", "r²SCAN": 2.54, "HSE06": 2.5, "PBEsol": 2.59}, {"member": "AlAs", "r²SCAN": 1.41, "HSE06": 1.37, "PBEsol": 1.28}, {"member": "BAs", "r²SCAN": 0.75, "HSE06": 0.585, "PBEsol": 0.533}], "agreement": {"all methods": {"on_each_member's_sign": {"agree": 4, "disagree": 0}, "on_each_pair's_order": {"agree": 6, "disagree": 0}}, "HSE06 against r²SCAN": {"on_each_member's_sign": {"agree": 4, "disagree": 0}, "on_each_pair's_order": {"agree": 6, "disagree": 0}, "mean_difference": -0.211, "mean_absolute_difference_as_percent_of_the_mean_size": 8.0, "mean_absolute_difference_in_changes_between_members_as_percent_of_their_mean_size": 11.0}, "PBEsol against r²SCAN": {"on_each_member's_sign": {"agree": 4, "disagree": 0}, "on_each_pair's_order": {"agree": 6, "disagree": 0}, "mean_difference": 0.0783, "mean_absolute_difference_as_percent_of_the_mean_size": 9.5, "mean_absolute_difference_in_changes_between_members_as_percent_of_their_mean_size": 16.2}}}, {"quantity": "the fall in the conductivity, as a mean over directions, at 300 K with 1e20 defects per cm³, in per cent", "methods_and_checks": ["Each value is from VASP's force constants in that method, our T-matrix for one defect, and phono3py's Boltzmann equation, with our own sum over the three lowest branches. HSE06 and PBEsol take part of their force constants from r²SCAN, so the three aren't independent. Scattering by free carriers is left out, and for dopants that give them the measured added resistivity is typically four times r²SCAN's. For other impurities r²SCAN's is typically off by a factor of 1.6, either way. Both missed our pass mark of 1.5. Defects nearly always lower the conductivity, so the tally of signs says little here."], "members": [{"member": "InAs", "r²SCAN": 12.9, "HSE06": 13.0, "PBEsol": 12.2}, {"member": "GaAs", "r²SCAN": 9.9, "HSE06": 10.5, "PBEsol": 8.7}, {"member": "AlAs", "r²SCAN": 12.4, "HSE06": 12.0, "PBEsol": 8.3}, {"member": "BAs", "r²SCAN": 52.0, "HSE06": 48.6, "PBEsol": 39.9}], "agreement": {"margin": 1.0, "all methods": {"on_each_member's_sign": {"agree": 4, "disagree": 0}, "on_each_pair's_order": {"agree": 4, "disagree": 0, "too_close_to_tell": 2}}, "HSE06 against r²SCAN": {"on_each_member's_sign": {"agree": 4, "disagree": 0}, "on_each_pair's_order": {"agree": 5, "disagree": 0, "too_close_to_tell": 1}, "mean_difference": -0.775, "mean_absolute_difference_as_percent_of_the_mean_size": 5.2, "mean_absolute_difference_in_changes_between_members_as_percent_of_their_mean_size": 9.9}, "PBEsol against r²SCAN": {"on_each_member's_sign": {"agree": 4, "disagree": 0}, "on_each_pair's_order": {"agree": 4, "disagree": 0, "too_close_to_tell": 2}, "mean_difference": -4.53, "mean_absolute_difference_as_percent_of_the_mean_size": 20.8, "mean_absolute_difference_in_changes_between_members_as_percent_of_their_mean_size": 29.3}}}, {"quantity": "the guest's mean stiffness against being moved alone, as a change in per cent from that of the atom that it replaces", "methods_and_checks": ["Each value is from VASP's force constants in that method, our T-matrix for one defect, and phono3py's Boltzmann equation, with our own sum over the three lowest branches. HSE06 and PBEsol take part of their force constants from r²SCAN, so the three aren't independent. Scattering by free carriers is left out, and for dopants that give them the measured added resistivity is typically four times r²SCAN's. For other impurities r²SCAN's is typically off by a factor of 1.6, either way. Both missed our pass mark of 1.5."], "members": [{"member": "InAs", "r²SCAN": -36.0, "HSE06": -36.0, "PBEsol": -35.0}, {"member": "GaAs", "r²SCAN": -35.0, "HSE06": -35.0, "PBEsol": -34.0}, {"member": "AlAs", "r²SCAN": -32.0, "HSE06": -32.0, "PBEsol": -32.0}, {"member": "BAs", "r²SCAN": -21.0, "HSE06": -18.0, "PBEsol": -18.0}], "agreement": {"margin": 2.0, "all methods": {"on_each_member's_sign": {"agree": 4, "disagree": 0}, "on_each_pair's_order": {"agree": 4, "disagree": 0, "too_close_to_tell": 2}}, "HSE06 against r²SCAN": {"on_each_member's_sign": {"agree": 4, "disagree": 0}, "on_each_pair's_order": {"agree": 5, "disagree": 0, "too_close_to_tell": 1}, "mean_difference": 0.75, "mean_absolute_difference_as_percent_of_the_mean_size": 2.4, "mean_absolute_difference_in_changes_between_members_as_percent_of_their_mean_size": 18.8}, "PBEsol against r²SCAN": {"on_each_member's_sign": {"agree": 4, "disagree": 0}, "on_each_pair's_order": {"agree": 4, "disagree": 0, "too_close_to_tell": 2}, "mean_difference": 1.25, "mean_absolute_difference_as_percent_of_the_mean_size": 4.0, "mean_absolute_difference_in_changes_between_members_as_percent_of_their_mean_size": 18.8}}}]}